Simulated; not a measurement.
{"material": "amorphous SiO₂/largely crystalline HfO₂ with an oxide layer of 50% La and 50% Pm", "family": "dipole layers between amorphous silica and largely crystalline hafnia", "design": {"dopant": "La", "codopant": "Pm", "share": 50}, "added_cations_1e14_per_cm2": {"La": 3.63, "Pm": 3.63}, "method": "Learned potentials made this structure. NEP89 quenched the two films, and PET-MAD relaxed them, and then, with every mass set to 25 u, melted the middle of the stack at 5000 K, held it at 3200 K for 4.5 ps, cooled it to 1400 K in 9 ps and then to 100 K, and relaxed it. r²SCAN in our DFT code at 500 eV (PAW, Γ point, dipole correction) then relaxed it for up to 12 steps, towards 0.12 eV/Å. Atoms tagged 0 stayed where the potentials put them, and those tagged 2 moved as one body. The undoped stacks' and crystalline oxides' values were calculated beforehand in our DFT code, with the same PAW files. A threshold shift is the vacuum step of a blank, which is the same stack with a layer of HfO₂, less this stack's. The learned potential is poor for open 4f shells, so it melted La in place of Pm, and only the DFT relaxation tells the two apart. There Pm is trivalent, with its 4f electrons held in the core, so their levels are left out of the gap.", "check_against_measurements": "This method missed its check: for six elements, differences between mean shifts were 0.32 V off, where 0.25 was allowed and predicting no change gives 0.44. That supports a large change's direction, and not its size. The other quantities are unchecked. No measured shift was compared for Pm.", "limits": "There is no silicon channel, gate metal or fixed charge, and the layer was put at the interface by hand. The potentials have no explicit long-range electrostatics. PET-MAD's energies favour large dipoles more than r²SCAN's do, so it probably exaggerates differences between layers. The slab's free faces can set its gap. The melt's height is fixed by an assumed volume for each oxide, which the added thickness mostly repeats.", "note": "This is one small glass. Its step scatters from glass to glass by 0.6 to 1.2 V, depending on the layer, so only the mean of many is a prediction. A state's shares are as our DFT code divides it among the atoms, and another division would give other shares.", "caution": "Some of these results are doubtful; see the notes after them.", "zero_of_the_shifts": "The blank only adds HfO₂ to HfO₂, which should shift nothing, yet its vacuum step lies 0.26 ± 0.05 V from that of the stack with no layer, for an unknown cause. So the zero of these shifts is unsure by about that much, and those from the blank were mostly more negative than the measured ones.", "threshold_shift_of_all_cells_V": {"mean": -0.675, "standard_error": 0.064, "cells": 128, "mean_from_the_stack_with_no_layer": -0.411}, "r2SCAN": {"vacuum_step_hafnia_less_silica_eV": -1.272, "slab_gap_eV": 4.273, "highest_filled_state_shares": {"O": 0.94, "Si": 0.0, "Hf": 0.02, "La": 0.02, "Pm": 0.02}, "lowest_empty_state_shares": {"O": 0.5, "Si": 0.03, "Hf": 0.1, "La": 0.16, "Pm": 0.2}, "threshold_shift_V": 0.245, "largest_force_left_eV_per_angstrom": 0.073, "dopants": {"La": {"effective_coordination_number": 5.17, "oxygen_bond_angstrom": 2.407, "share_of_its_oxygens_on_Si": 0.36, "share_of_its_oxygens_on_Hf": 0.59}, "Pm": {"effective_coordination_number": 5.7, "oxygen_bond_angstrom": 2.388, "share_of_its_oxygens_on_Si": 0.68, "share_of_its_oxygens_on_Hf": 0.42}}, "Si_O_Si_bridges": 39, "oxygens_on_one_Si": 18, "O_O_bonds": 0}, "structure_from_the_learned_potentials": {"cell_angstrom": [10.5, 10.5, 30.0], "elements": "O Si O Si O O O O O O Si O Si O O O O Si O Si O O O Si O O Si O O O O Si Si Si O O Si O Si O O O O O O O Si Si Si O Si O Si Si O Si O O O O Si O Si Si O O O O O O Si O O Hf O O O O O O O Hf O O Hf O O Hf Hf Hf Hf O O O O O Hf O O O O O Hf O Hf Hf Hf O Hf O Hf Hf O O O Hf O Hf Hf O O O O Hf O O O O O O Hf O O Hf O O Hf O O Hf Hf O O O La Pm O La O Pm O O O O O O La O Pm Pm O O O La", "tags": "10001100010110110101101110011001111100011100111000100111100001000000010011211212221112221112221121211221212112211211211221221222211222112112221111111111111111111111", "positions_angstrom": [[0.961, 0.604, 10.532], [8.499, 0.38, 6.674], [6.005, 5.307, 8.266], [9.253, 5.872, 7.209], [6.452, 2.187, 12.306], [7.02, 3.602, 10.081], [2.183, 1.842, 8.455], [8.112, 10.235, 8.117], [0.698, 2.908, 6.534], [6.405, 8.952, 9.514], [9.8, 2.844, 7.381], [9.854, 5.473, 10.61], [0.982, 1.861, 9.581], [5.594, 0.103, 7.648], [3.81, 3.95, 12.502], [0.477, 1.975, 18.986], [1.512, 9.627, 8.123], [6.794, 8.506, 11.02], [10.091, 1.973, 8.718], [9.198, 6.911, 10.114], [4.401, 4.132, 10.013], [7.318, 10.379, 5.662], [6.724, 1.035, 9.949], [3.63, 4.913, 11.212], [7.549, 9.644, 11.866], [7.854, 5.862, 6.377], [1.434, 7.113, 6.36], [9.788, 10.049, 18.854], [2.993, 8.308, 10.069], [1.994, 0.681, 6.094], [9.397, 4.352, 7.748], [7.756, 8.199, 15.307], [0.491, 2.255, 17.385], [3.798, 2.764, 13.606], [6.273, 8.647, 14.816], [8.186, 9.206, 16.571], [5.011, 2.874, 6.459], [5.503, 6.865, 6.159], [4.252, 7.87, 6.167], [7.674, 7.104, 10.863], [2.114, 5.357, 10.855], [9.762, 7.167, 18.177], [9.069, 6.907, 8.472], [4.816, 9.271, 5.451], [10.072, 8.066, 10.777], [5.28, 8.592, 11.727], [7.911, 2.409, 13.204], [2.5, 8.381, 8.515], [2.096, 2.129, 6.85], [8.59, 2.023, 6.652], [3.763, 7.899, 11.46], [5.71, 4.23, 5.878], [5.738, 3.947, 9.142], [0.683, 4.628, 11.164], [0.452, 4.58, 12.743], [7.26, 2.221, 10.865], [8.7, 2.13, 11.692], [1.685, 7.072, 7.979], [0.053, 6.23, 6.241], [9.991, 10.393, 6.368], [1.025, 9.971, 6.593], [4.315, 6.354, 11.45], [6.66, 10.376, 8.829], [6.28, 5.552, 6.665], [3.852, 8.416, 7.633], [5.303, 1.534, 5.577], [3.381, 3.003, 6.425], [5.571, 2.79, 8.004], [1.128, 8.597, 5.765], [3.473, 1.233, 13.083], [5.718, 0.02, 6.024], [2.946, 6.941, 5.674], [1.07, 5.286, 20.944], [9.579, 0.023, 15.273], [6.343, 9.163, 22.729], [4.464, 3.617, 17.134], [1.088, 0.068, 20.934], [6.341, 3.917, 22.731], [7.904, 6.595, 15.639], [8.094, 3.59, 24.542], [8.093, 8.842, 24.542], [4.591, 5.031, 23.024], [0.406, 3.841, 17.033], [8.092, 10.351, 20.817], [9.865, 0.963, 20.311], [9.842, 9.165, 22.726], [1.1, 1.148, 24.489], [8.092, 10.28, 23.016], [10.0, 6.352, 20.268], [4.402, 4.127, 19.096], [7.752, 4.051, 19.297], [9.845, 1.19, 22.535], [4.594, 1.148, 24.488], [2.839, 3.918, 22.731], [5.167, 2.596, 14.492], [4.505, 5.142, 20.936], [4.593, 10.278, 23.017], [4.422, 7.676, 20.226], [1.09, 3.588, 24.549], [1.912, 1.69, 16.731], [6.124, 5.38, 18.916], [6.342, 6.441, 22.54], [2.842, 7.694, 24.121], [8.001, 5.331, 20.894], [2.842, 2.442, 24.116], [9.516, 5.476, 17.064], [9.842, 2.444, 24.117], [2.93, 5.454, 18.722], [2.049, 0.902, 14.784], [1.088, 8.842, 24.543], [1.092, 5.029, 23.024], [8.034, 9.26, 18.646], [4.702, 0.207, 20.889], [2.845, 1.195, 22.529], [7.634, 7.762, 19.82], [2.756, 6.532, 20.422], [4.588, 3.588, 24.545], [6.088, 6.682, 20.467], [2.874, 0.781, 20.32], [9.845, 3.914, 22.73], [8.085, 1.152, 24.486], [1.143, 7.652, 20.02], [1.098, 6.401, 24.493], [1.091, 10.281, 23.016], [8.036, 3.868, 13.832], [2.847, 6.444, 22.537], [2.841, 9.169, 22.734], [9.842, 6.44, 22.539], [8.094, 6.4, 24.495], [2.418, 7.313, 16.519], [6.504, 1.104, 20.378], [6.34, 1.191, 22.53], [4.593, 8.838, 24.542], [6.343, 7.692, 24.121], [2.527, 2.951, 14.612], [8.334, 2.33, 20.204], [9.842, 7.697, 24.118], [6.006, 2.791, 19.411], [7.917, 4.238, 17.246], [6.34, 2.443, 24.114], [8.094, 5.03, 23.022], [4.592, 6.398, 24.499], [9.776, 1.477, 16.612], [3.36, 2.427, 19.412], [1.254, 8.747, 17.874], [2.415, 4.948, 16.249], [0.928, 3.215, 10.458], [4.306, 1.186, 17.341], [4.391, 5.744, 15.136], [5.63, 0.11, 13.463], [6.517, 0.077, 18.618], [0.894, 9.864, 15.765], [2.964, 8.321, 12.774], [0.084, 5.84, 15.413], [3.776, 10.445, 15.385], [8.952, 8.663, 14.262], [9.963, 10.116, 11.764], [2.998, 10.271, 18.632], [9.433, 5.941, 13.546], [3.823, 7.931, 14.933], [0.265, 0.73, 13.767], [9.645, 4.809, 19.059], [7.986, 1.106, 14.16], [6.164, 4.492, 15.61]]}, "structure_after_r2SCAN": {"cell_angstrom": [10.5, 10.5, 30.0], "elements": "O Si O Si O O O O O O Si O Si O O O O Si O Si O O O Si O O Si O O O O Si Si Si O O Si O Si O O O O O O O Si Si Si O Si O Si Si O Si O O O O Si O Si Si O O O O O O Si O O Hf O O O O O O O Hf O O Hf O O Hf Hf Hf Hf O O O O O Hf O O O O O Hf O Hf Hf Hf O Hf O Hf Hf O O O Hf O Hf Hf O O O O Hf O O O O O O Hf O O Hf O O Hf O O Hf Hf O O O La Pm O La O Pm O O O O O O La O Pm Pm O O O La", "tags": "10001100010110110101101110011001111100011100111000100111100001000000010011211212221112221112221121211221212112211211211221221222211222112112221111111111111111111111", "positions_angstrom": [[1.008, 0.717, 10.59], [8.499, 0.38, 6.674], [6.005, 5.307, 8.266], [9.253, 5.872, 7.209], [6.421, 2.123, 12.28], [7.003, 3.621, 10.108], [2.183, 1.842, 8.455], [8.112, 10.235, 8.117], [0.698, 2.908, 6.534], [6.387, 8.96, 9.518], [9.8, 2.844, 7.381], [9.88, 5.601, 10.707], [0.991, 1.922, 9.578], [5.594, 0.103, 7.648], [3.845, 3.844, 12.476], [0.438, 1.662, 18.877], [1.512, 9.627, 8.123], [6.749, 8.526, 11.034], [10.091, 1.973, 8.718], [9.2, 6.984, 10.108], [4.375, 4.1, 9.98], [7.318, 10.379, 5.662], [6.737, 1.06, 9.904], [3.657, 4.861, 11.225], [7.434, 9.705, 11.879], [7.854, 5.862, 6.377], [1.434, 7.113, 6.36], [9.661, 9.754, 18.678], [2.999, 8.264, 10.068], [1.994, 0.681, 6.094], [9.397, 4.352, 7.748], [7.645, 8.022, 15.138], [0.473, 2.008, 17.28], [3.774, 2.604, 13.529], [6.163, 8.542, 14.69], [8.114, 8.954, 16.44], [5.011, 2.874, 6.459], [5.503, 6.865, 6.159], [4.252, 7.87, 6.167], [7.69, 7.164, 10.885], [2.145, 5.382, 10.959], [9.57, 6.881, 18.075], [9.069, 6.907, 8.472], [4.816, 9.271, 5.451], [10.069, 8.211, 10.607], [5.228, 8.576, 11.727], [7.87, 2.321, 13.192], [2.5, 8.381, 8.515], [2.096, 2.129, 6.85], [8.59, 2.023, 6.652], [3.756, 7.804, 11.451], [5.71, 4.23, 5.878], [5.738, 3.947, 9.142], [0.69, 4.671, 11.191], [0.417, 4.486, 12.744], [7.238, 2.221, 10.857], [8.678, 2.121, 11.68], [1.685, 7.072, 7.979], [0.053, 6.23, 6.241], [9.991, 10.393, 6.368], [1.025, 9.971, 6.593], [4.398, 6.288, 11.417], [6.66, 10.376, 8.829], [6.28, 5.552, 6.665], [3.852, 8.416, 7.633], [5.303, 1.534, 5.577], [3.381, 3.003, 6.425], [5.571, 2.79, 8.004], [1.128, 8.597, 5.765], [3.466, 1.089, 12.961], [5.718, 0.02, 6.024], [2.946, 6.941, 5.674], [0.93, 4.941, 20.785], [9.518, -0.184, 15.197], [6.19, 8.792, 22.559], [4.309, 3.377, 16.952], [0.945, -0.296, 20.767], [6.187, 3.546, 22.561], [7.738, 6.404, 15.41], [7.94, 3.219, 24.372], [7.94, 8.471, 24.372], [4.438, 4.66, 22.854], [0.436, 3.605, 16.961], [7.965, 9.996, 20.642], [9.748, 0.639, 20.138], [9.688, 8.794, 22.556], [0.946, 0.777, 24.319], [7.938, 9.908, 22.846], [9.853, 6.037, 20.132], [4.27, 3.798, 18.911], [7.624, 3.69, 19.112], [9.692, 0.819, 22.365], [4.44, 0.777, 24.318], [2.686, 3.547, 22.561], [5.134, 2.364, 14.43], [4.367, 4.768, 20.765], [4.44, 9.907, 22.847], [4.296, 7.298, 20.066], [0.937, 3.217, 24.379], [1.861, 1.426, 16.593], [6.005, 5.031, 18.731], [6.189, 6.07, 22.369], [2.688, 7.323, 23.951], [7.819, 4.924, 20.736], [2.688, 2.07, 23.946], [9.474, 5.152, 16.982], [9.689, 2.073, 23.947], [2.791, 5.123, 18.53], [2.012, 0.716, 14.645], [0.934, 8.47, 24.373], [0.939, 4.658, 22.854], [7.946, 8.876, 18.534], [4.552, -0.118, 20.719], [2.691, 0.824, 22.359], [7.543, 7.398, 19.765], [2.615, 6.172, 20.252], [4.434, 3.217, 24.375], [5.964, 6.307, 20.306], [2.724, 0.457, 20.142], [9.692, 3.542, 22.56], [7.932, 0.78, 24.316], [1.016, 7.298, 19.854], [0.945, 6.03, 24.323], [0.938, 9.91, 22.846], [7.995, 3.791, 13.802], [2.693, 6.073, 22.367], [2.687, 8.798, 22.564], [9.688, 6.069, 22.369], [7.941, 6.029, 24.324], [2.384, 7.104, 16.385], [6.37, 0.734, 20.186], [6.187, 0.82, 22.36], [4.44, 8.467, 24.372], [6.19, 7.321, 23.951], [2.494, 2.783, 14.521], [8.187, 1.97, 20.024], [9.689, 7.326, 23.948], [5.886, 2.397, 19.127], [7.857, 3.958, 17.077], [6.187, 2.072, 23.944], [7.941, 4.659, 22.852], [4.439, 6.027, 24.328], [9.719, 1.273, 16.525], [3.266, 2.102, 19.267], [1.156, 8.462, 17.703], [2.378, 4.788, 16.124], [0.913, 3.342, 10.331], [4.264, 0.909, 17.208], [4.296, 5.581, 15.019], [5.615, 0.046, 13.408], [6.389, -0.335, 18.466], [0.815, 9.645, 15.632], [2.927, 8.108, 12.78], [0.044, 5.648, 15.384], [3.738, 10.2, 15.216], [8.864, 8.45, 14.111], [9.894, 10.182, 11.652], [2.894, 9.966, 18.457], [9.368, 5.789, 13.556], [3.808, 7.76, 14.839], [0.197, 0.584, 13.703], [9.526, 4.482, 18.95], [7.92, 1.0, 14.122], [6.059, 4.333, 15.515]]}, "notes_on_the_results": {"known_limit": "Where our DFT code holds a lanthanide's 4f shell in the core, it uses pslibrary's PAW files with an added f projector. That projector was set by agreement with VASP, so a repeat in VASP isn't wholly independent. "}, "run_times": ["melt and quench of 2 cells with the learned potential PET-MAD, 64 runs (164 atoms): 2,078 to 4,706 s each on 4 vCPUs (AMD EPYC, Intel Xeon).", "r²SCAN relaxation in our DFT code, 128 runs (164 atoms): 149 to 1,070 s each on 16 vCPUs (AMD EPYC, Intel Xeon).", "HSE06 single point in our DFT code, 4 runs (164 atoms): 526 to 915 s each on 16 vCPUs (AMD EPYC, Intel Xeon)."]}